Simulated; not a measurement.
{"formula": "MgCdTe2", "space_group": "P3m1", "property": "doping limits", "method": {"name": "r²SCAN+rVV10 supercells of the charged native defects, at one k-point, corrected for their size, and set against HSE06's band edges", "program": "VASP 6.6.1, with our DFT code for the band edges and the permittivity, and pydefect 0.10.1 for the correction", "known_error": "Where two crystals' limits differed by 0.75 eV or more, the one with the lower value had reached the higher measured carrier density in 26 of 26 p-type pairs, mostly against three oxides, and 36 of 47 n-type ones, and in wide gaps the limits can be too hopeful by 0.7 eV or more."}, "notes": ["The limits are from vacancies of Mg, Cd and Te; interstitial Mg, Cd and Te; the antisites Te on Mg, Te on Cd, Mg on Te and Cd on Te. Net charges are in brackets, with any spin. With its electrons paired, each is taken at its usual charges, or, if it has none, at growing charges of both signs, up to one that is too great for it, and beyond 4 only as far as its ions' full charges lead. Unpaired electrons are tried where one of those states has a level for them. A listed state needn't be the defect's stable one anywhere in the gap, and at a high charge may include carriers that the host traps beside it. The supercell has 48 atoms, and its images lie 11.8 Å apart. There, at one mean-value k-point, away from Γ, VASP relaxed 68 defect structures with PBEsol, and then, with r²SCAN+rVV10, each defect's best at each charge that it held. A relaxation stops, often at its first step in the second functional, once it is predicted to gain under 4 meV more in the first or 8 meV in the second, and that gain is counted. One that runs out of steps may have up to 50 meV left. The size correction (after Kumagai and Oba) uses a static permittivity of 8.5 to 8.7 by axis.", "A limit is the Fermi level at which the first of these native defects costs nothing, and says nothing of whether a dopant dissolves or is shallow.", "The remaining notes are on the crystal's structure and ground state.", "The gap in r²SCAN+rVV10 is typically 20 to 30% too narrow, by our tests.", "With spin–orbit coupling a gap in r²SCAN+rVV10 is usually too narrow, so it needn't be nearer the real one than the gap without."], "caution": "Some of these results are doubtful; see the notes after them.", "structure": {"cell": {"a": 4.584, "c": 7.483}, "sites": [["Mg", "1a", 0, 0, 0], ["Cd", "1b", "1/3", "2/3", 0.4951], ["Te", "1a", 0, 0, 0.6266], ["Te", "1b", "1/3", "2/3", 0.1175]], "relaxed_in": "r²SCAN+rVV10", "starting_structure": "a calculated one from the Alexandria database"}, "values": {"host_band_gap_eV": 2.22, "p_type_limit_above_valence_band_eV": -0.09, "n_type_limit_below_conduction_band_eV": -0.03, "growth_for_these_limits": "the best for each doping"}, "ground_state": {"method": "r²SCAN+rVV10", "program": "our DFT code", "energy_above_hull_meV_per_atom": 4, "magnetic_order": "none"}, "notes_on_the_results": {"notes": ["Aligned by the mean electrostatic potential, HSE06's valence-band top lies 0.24 eV below r²SCAN+rVV10's, and its conduction-band bottom 0.14 eV above r²SCAN+rVV10's, whose gap is 1.84 eV with the supercell's settings. These values leave out spin–orbit coupling, which narrows the ground state's gap by 0.25 eV. The chemical potentials are bounded by the crystal's competing phases, calculated in our DFT code with r²SCAN+rVV10 at 0 K. Any lower form of its own formula is ignored. These energies put the crystal 4 meV per atom above its competing phases of other formulas, which is within the functional's error, so it is taken as level with them, which narrows the chemical potentials' range or fixes them.", "p-type limit: −0.09 eV, counted from the valence-band top into the gap, and so inside the band. Only with the Fermi level there would interstitial Mg (2+) cost nothing. By HSE06's edges that is too near the edge to tell whether p-type doping is hindered. This is with chemical potentials, counted from the elements at 0 K, of −1.97 eV for Mg, −0.95 eV for Cd and −0.09 eV for Te, in equilibrium with solid CdTe from the Materials Project, solid MgTe from the Materials Project and solid MgTe₂ from the Materials Project.", "In that growth, with the Fermi level at the valence-band top, the formation energies, in the order in which the donors would pin it, are 0.18 eV for interstitial Mg (2+), 0.31 eV for interstitial Cd (2+), 0.79 eV for the Te vacancy (2+), 0.80 eV for Te on Cd (2+), 0.86 eV for Te on Mg (2+), 2.65 eV for Mg on Te (4+), 3.46 eV for Cd on Te (4+), 2.64 eV for Cd on Te (3+, spin 1/2), 1.98 eV for Cd on Te (2+), 1.06 eV for Te on Mg (+, spin 1/2), 1.10 eV for Te on Cd (+, spin 1/2), 3.43 eV for Mg on Te (3+, spin 1/2), 1.25 eV for interstitial Cd (+, spin 1/2), 2.90 eV for Mg on Te (2+), 1.84 eV for interstitial Mg (+, spin 1/2), 3.05 eV for Cd on Te (+, spin 1/2) and 4.05 eV for Mg on Te (+, spin 1/2). Where a defect costs more at a greater charge, by these energies it never takes that charge with the Fermi level in the gap. Interstitial Mg (2+) has 6 Te at 2.94 to 3.26 Å and 3 Mg at 3.22 Å.", "n-type limit: −0.03 eV, counted from the conduction-band bottom into the gap, and so inside the band. Only with the Fermi level there would the Mg vacancy (2−) cost nothing. By HSE06's edges that is too near the edge to tell whether n-type doping is hindered. This is with chemical potentials, counted from the elements at 0 K, of −1.03 eV for Mg, 0.00 eV for Cd and −1.03 eV for Te, in equilibrium with elemental Cd, solid CdTe from the Materials Project and solid MgTe from the Materials Project.", "In that growth, with the Fermi level at the conduction-band bottom, the formation energies, in the order in which the acceptors would pin it, are 0.05 eV for the Mg vacancy (2−), 0.08 eV for the Cd vacancy (2−), 1.35 eV for the Te vacancy (2−), 2.21 eV for the Te vacancy (3−, spin 1/2), 3.84 eV for Cd on Te (4−), 3.04 eV for Cd on Te (3−, spin 1/2), 4.64 eV for Mg on Te (4−), 2.37 eV for Cd on Te (2−), 3.65 eV for Mg on Te (3−, spin 1/2), 1.66 eV for the Te vacancy (−, spin 1/2), 3.33 eV for Mg on Te (2−), 1.67 eV for the Cd vacancy (−, spin 1/2), 1.70 eV for the Mg vacancy (−, spin 1/2), 2.26 eV for Cd on Te (−, spin 1/2) and 3.29 eV for Mg on Te (−, spin 1/2). Where a defect costs more at a greater charge, by these energies it never takes that charge with the Fermi level in the gap. For interstitial Te (2−) there is only a rough estimate from PBEsol, by which it would pin the Fermi level later. Around the Mg vacancy (2−), its 4 nearest Te (at first 2.79 Å away) move about 0.2 Å inwards.", "Te on Mg (4+), Te on Mg (3+), Te on Cd (4+) and Te on Cd (3+) are left out, since each doesn't hold that charge here, and takes electrons from the valence band or from distant atoms. Whether a defect holds a charge was tested only in PBEsol or r²SCAN, so a state that is left out might be held with the Fermi level between r²SCAN's band edge and HSE06's. The p-type limit lies beyond r²SCAN's own band edge, so such a state could pin the Fermi level sooner. A hole or an electron in a wide orbital that is made of a band's own states is taken to move with that band's edge from r²SCAN to HSE06. The formation energies above include that change, which is 0.24 eV for the Mg vacancy (−, spin 1/2) and 0.24 eV for the Cd vacancy (−, spin 1/2).", "Another form of this crystal is 1 meV per atom lower, so this one may be unstable to a distortion that this supercell can't hold."]}, "run_times": {"this_property": ["Our DFT code, r²SCAN single point, 2 runs (4 atoms): 5 s (75 k-points) and 7 s (320 k-points) on 4 vCPUs (AMD EPYC).", "Our DFT code, r²SCAN single point with band energies, 3 runs (4 atoms): from 5 s (75 k-points, bands at 7 k-points) to 9 s (75 k-points, bands at 68 k-points) on 4 vCPUs (AMD EPYC), summing to 22 s.", "Our DFT code, HSE06 single point with band energies (4 atoms, 75 k-points, bands at 1 k-point): 17 s on 16 vCPUs (AMD EPYC).", "Our DFT code, r²SCAN DFPT Γ-point phonons, permittivity and Born charges with their ground state (4 atoms, 144 k-points, further k-points of its own for the field's response): 69 s on 4 vCPUs (AMD EPYC).", "pydefect, finite-size charge corrections, 100 runs: 2 to 4 s each on 4 vCPUs, summing to 3.6 min.", "Its runs, timed or not, include those on the perfect crystal, and any on an element, but not those behind its hull of competing phases."]}}